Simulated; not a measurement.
{"formula": "CaAgAlF6", "space_group": "P-31c", "property": "band gap under pressure", "method": {"name": "r²SCAN, from cells of slightly less and more volume with the shape and atoms relaxed, at 0 K", "program": "dft", "known_error": "In our tests of r²SCAN on nine mostly stiff crystals without moments, the gap's dE/d ln V was on average 1.0 eV from the measured one and its dE/dP 7 meV per GPa, though a soft crystal's error per GPa can be many times that."}, "notes": ["The remaining notes are on the crystal's structure and ground state.", "r²SCAN puts Cu's and Ag's filled d levels too high, so such a compound's gap is typically 1 to 2 eV too narrow, and can close."], "structure": {"cell": {"a": 5.589, "c": 9.226}, "sites": [["Ag", "2b", 0, 0, 0], ["Ca", "2c", "1/3", "2/3", 0.25], ["Al", "2d", "2/3", "1/3", 0.25], ["F", "12i", 0.0593, 0.4028, 0.6401]], "relaxed_in": "r²SCAN", "starting_structure": "a calculated one from the Alexandria database"}, "values": {"gap_slope_with_pressure_meV_per_GPa": -29.6, "gap_slope_with_log_volume_eV": 1.13, "least_direct_gap_slope_with_log_volume_eV": 1.19, "hydrostatic_bulk_modulus_GPa": 38.2}, "ground_state": {"method": "r²SCAN", "program": "dft", "energy_above_hull_meV_per_atom": 61, "band_gap_eV": 3.55, "magnetic_order": "none"}, "notes_on_the_results": {"notes": ["With 2% less and more volume (steps of 0.02 in ln V), and the shape and atoms relaxed, the pressure changes by +0.81 and −0.72 GPa, which is a bulk modulus of 38.2 GPa. Each 1% of volume changes a by 0.01% and c by 0.98%.", "The r²SCAN gap changes by −21 meV when squeezed and by +25 meV when stretched, so dE/d ln V is 1.13 eV and dE/dP is −29.6 meV per GPa.", "The least direct gap changes by −22 meV when squeezed and by +26 meV when stretched, so its dE/d ln V is 1.19 eV and its dE/dP is −31.1 meV per GPa."]}, "run_times": {"this_property": ["r²SCAN relaxation in a fixed cell, 5 runs (18 atoms, 196 k-points): from 7 s (1 step) to 16 s (4 steps) on 16 vCPUs (AMD EPYC), summing to 57 s.", "r²SCAN single point with band energies, 3 runs (18 atoms, 48 k-points): from 13 s (bands at 32 k-points) to 14 s (bands at 30 k-points) on 4 vCPUs (AMD EPYC), summing to 40 s.", "Together these used 18 vCPU-minutes."]}}